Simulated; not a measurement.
{"material": "MoN on Ge(001)", "family": "metallic compounds on silicon and germanium", "design": {"semiconductor": "Ge", "face": "(001)", "contact": "MoN"}, "name": "MoN on Ge(001)", "semiconductor": "Ge", "semiconductor_face": "(001)", "contact": "MoN", "contact_structure": "rock salt", "contact_space_group": "Fm-3m", "spin": "none, so any magnetic order is left out", "terminating_element": null, "segregated_element": null, "method": "Periodic cells of alternating semiconductor and contact, each with two interfaces and its own orientation of the contact, which takes the strain. The learned potential PET-MAD chose each cell's endings and arrangement. Our DFT code then relaxed all but the semiconductor's middle in r²SCAN (PAW, 480 eV). A barrier joins r²SCAN's Fermi level to the bulk's HSE06 band edges through the electrostatic potential in that middle, with spin–orbit coupling in the valence edge. It and the interface energy are means of the cell's two interfaces. The interface energy is against the bulk semiconductor and a bulk supercell of the strained contact that is free to distort, at the chemical potentials given, which are in the middle of any range that is left free, and against the pure element for any added atoms. That supercell has the area in which the cell was searched, and is at least 8 Å thick. The interface energy with no reservoir has each cell at the potentials that favour it least, of those that the two crystals allow. A relaxation has settled once its forces are under 0.12 eV/Å and the next step promises under 0.03 eV, or once they are under 0.35 eV/Å and two steps have gained under 0.03 eV.", "check_against_measurements": {"summary": "This method failed its comparison with measurements on such contacts. Against published barriers of 12 compound contacts on Si and Ge, half of them sputtered nitrides and most with one reading, it was 0.30 eV off (root mean square). The difference between two contacts was 0.36 eV off, which is worse than the 0.26 eV of predicting none, and had the right sign in only 7 of 18 pairs that differ by 0.2 eV or more. Three of the nitrides, including the worst miss, had an amorphous layer at the interface, which the calculation lacks, but it fails without them too. SiGe and interface energies are unchecked. So these values are this method's, and aren't known to be a real contact's.", "properties": {}}, "known_limit": "In the comparison with measurements, six of the seven contacts on Ge whose electron barriers were calculated under 0.35 eV measure 0.49 to 0.60 eV. So a low calculated electron barrier on Ge, or a high one for holes, is probably not a real contact's.", "notes": ["every interface is clean and at 0 K; the search lets the outer 3 to 4 Å of each crystal mix, which for a reactive metal can take up most or all of the contact, as that may be only 11 Å thick", "the search is short and can miss the lowest arrangement, and the barriers have no image lowering or band bending", "the k-mesh is shifted to leave out the zone's centre, so states at a band's very edge aren't sampled; a negative barrier means that the Fermi level lies in the band, and its size is rough", "VASP supplied the band edges' small steps from the k-mesh to the true extrema, and the spin–orbit shift"], "caution": "Some of these results are doubtful; see the notes after them.", "electron_barrier_eV": 0.71, "hole_barrier_eV": -0.06, "hse06_band_gap_eV": 0.65, "interface_energy_J_per_m2": 0.62, "interface_energy_with_no_reservoir_J_per_m2": 0.68, "values_are": "means over the cells", "cells_without_a_result": 0, "barrier_standard_error_eV": 0.14, "barrier_standard_error_is": "from these cells' scatter", "chemical_potentials_against_the_elements_eV": {"Ge": 0.0, "Mo": -0.08, "N": -0.08}, "cells": [{"contact_face": "(111)", "contact_strains_percent": [3.2, -3.6], "area_angstrom2": 96.6, "formula": "Ge96Mo60N72", "electron_barrier_eV": 0.57, "hole_barrier_eV": 0.08, "interface_energy_J_per_m2": 0.41, "k_mesh": [4, 4, 1], "largest_force_eV_per_angstrom": 0.153, "relaxation_settled": false, "thickest_mixed_layer_angstrom": 0.0, "contact_atoms": 132, "contact_atoms_over_3.6_angstrom_from_the_semiconductors": 85, "structure_from_the_learned_potential": {"lattice_angstrom": [[4.013, 8.027, 0.0], [-8.027, 8.027, 0.0], [0.489, -6.023, 36.944]], "species": ["N", "N", "N", "N", "N", "N", "N", "N", "N", "N", "N", "N", "Mo", "Mo", "Mo", "Mo", "Mo", "Mo", "Mo", "Mo", "Mo", "Mo", "Mo", "Mo", "N", "N", "N", "N", "N", "N", "N", "N", "N", "N", "N", "N", "Ge", "Ge", "Ge", "Ge", "Ge", "Ge", "Ge", "Ge", "Ge", "Ge", "Ge", "Ge", "Ge", "Ge", "Ge", "Ge", "Ge", "Ge", "Ge", "Ge", "Ge", "Ge", "Ge", "Ge", "Ge", "Ge", "Ge", "Ge", "Ge", "Ge", "Ge", "Ge", "Ge", "Ge", "Ge", "Ge", "Ge", "Ge", "Ge", "Ge", "Ge", "Ge", "Ge", "Ge", "Ge", "Ge", "Ge", "Ge", "Ge", "Ge", "Ge", "Ge", "Ge", "Ge", "Ge", "Ge", "Ge", "Ge", "Ge", "Ge", "Ge", "Ge", "Ge", "Ge", "Ge", "Ge", "Ge", "Ge", "Ge", "Ge", "Ge", "Ge", "Ge", "Ge", "Ge", "Ge", "Ge", "Ge", "Ge", "Ge", "Ge", "Ge", "Ge", "Ge", "Ge", "Ge", "Ge", "Ge", "Ge", "Ge", "Ge", "Ge", "Ge", "Ge", "Ge", "Ge", "N", "N", "N", "N", "N", "N", "N", "N", "N", "N", "N", "N", "Mo", "Mo", "Mo", "Mo", "Mo", "Mo", "Mo", "Mo", "Mo", "Mo", "Mo", "Mo", "N", "N", "N", "N", "N", "N", "N", "N", "N", "N", "N", "N", "Mo", "Mo", "Mo", "Mo", "Mo", "Mo", "Mo", "Mo", "Mo", "Mo", "Mo", "Mo", "N", "N", "N", "N", "N", "N", "N", "N", "N", "N", "N", "N", "Mo", "Mo", "Mo", "Mo", "Mo", "Mo", "Mo", "Mo", "Mo", "Mo", "Mo", "Mo", "N", "N", "N", "N", "N", "N", "N", "N", "N", "N", "N", "N", "Mo", "Mo", "Mo", "Mo", "Mo", "Mo", "Mo", "Mo", "Mo", "Mo", "Mo", "Mo"], "cartesian_positions_angstrom": [[-0.369, 3.87, -14.186], [-2.226, 12.216, -14.167], [-3.739, 9.102, -14.23], [-4.133, 14.319, -14.032], [-2.189, 6.623, -14.065], [2.241, 8.956, -14.101], [-6.695, 9.341, -14.111], [-0.664, 9.018, -13.979], [-3.355, 4.226, -14.153], [1.113, 6.183, -13.914], [-4.817, 6.558, -14.156], [-5.457, 11.785, -13.85], [-6.531, 7.315, -13.025], [-2.304, 9.919, -12.887], [-0.35, 2.027, -12.867], [-0.536, 6.884, -12.768], [-5.003, 10.004, -12.709], [-3.715, 12.308, -12.672], [-1.822, 4.23, -12.645], [0.832, 9.902, -12.716], [0.858, 4.526, -12.583], [-0.812, 12.224, -12.595], [2.407, 7.155, -12.473], [-3.597, 7.038, -12.446], [3.9, 8.141, -11.958], [-2.153, 8.045, -11.894], [-5.024, 8.14, -11.869], [0.901, 8.012, -11.812], [1.288, 2.667, -11.632], [-2.332, 13.572, -11.746], [2.593, 5.403, -11.602], [-3.342, 5.38, -11.472], [-1.742, 2.57, -11.421], [-3.561, 10.686, -11.372], [-0.634, 5.426, -11.349], [-0.807, 10.565, -11.482], [-1.991, 5.721, -10.024], [-2.127, 10.24, -10.092], [-6.836, 10.183, -9.825], [-2.634, 13.986, -9.906], [2.873, 5.849, -9.765], [-1.317, 2.08, -9.647], [-2.019, 8.001, -8.822], [-6.092, 8.067, -8.7], [2.094, 7.961, -8.611], [-2.042, 12.093, -8.47], [-6.009, 12.01, -8.414], [-1.981, 3.97, -8.322], [-4.01, 8.017, -7.294], [-0.024, 8.039, -7.279], [-7.996, 8.02, -7.094], [-0.039, 12.044, -7.067], [-4.002, 11.957, -7.018], [0.037, 4.123, -6.972], [0.01, 2.021, -5.666], [-0.001, 6.143, -5.659], [-0.009, 9.999, -5.716], [-4.019, 6.064, -5.718], [-4.007, 9.935, -5.682], [-4.01, 14.03, -5.667], [-6.02, 6.02, -4.257], [-6.02, 10.033, -4.257], [2.007, 6.02, -4.257], [-2.007, 2.007, -4.257], [-2.007, 6.02, -4.257], [-2.007, 10.033, -4.257], [-6.02, 8.027, -2.838], [-6.02, 12.04, -2.838], [2.007, 8.027, -2.838], [-2.007, 4.013, -2.838], [-2.007, 8.027, -2.838], [-2.007, 12.04, -2.838], [-4.013, 4.013, -1.419], [-4.013, 8.027, -1.419], [-4.013, 12.04, -1.419], [-8.027, 8.027, -1.419], [0.0, 4.013, -1.419], [0.0, 8.027, -1.419], [-4.013, 6.02, 0.0], [-4.013, 10.033, 0.0], [-4.013, 14.047, 0.0], [0.0, 2.007, 0.0], [0.0, 6.02, 0.0], [0.0, 10.033, 0.0], [-2.007, 2.007, 1.419], [-2.007, 6.02, 1.419], [-2.007, 10.033, 1.419], [-6.02, 6.02, 1.419], [-6.02, 10.033, 1.419], [2.007, 6.02, 1.419], [-2.007, 4.013, 2.838], [-2.007, 8.027, 2.838], [-2.007, 12.04, 2.838], [-6.02, 8.027, 2.838], [-6.02, 12.04, 2.838], [2.007, 8.027, 2.838], [-8.027, 8.027, 4.257], [0.0, 4.013, 4.257], [0.0, 8.027, 4.257], [-4.013, 4.013, 4.257], [-4.013, 8.027, 4.257], [-4.013, 12.04, 4.257], [0.012, 2.016, 5.69], [-0.002, 5.999, 5.674], [-0.008, 10.051, 5.672], [-4.032, 6.012, 5.688], [-4.038, 10.058, 5.692], [-3.991, 14.021, 5.696], [2.001, 10.005, 7.074], [-2.017, 6.042, 7.079], [-2.023, 10.166, 7.089], [2.013, 5.879, 7.087], [-6.024, 10.08, 7.168], [-2.001, 13.987, 7.174], [1.987, 7.905, 8.393], [-2.014, 8.142, 8.403], [-6.026, 8.021, 8.495], [-2.026, 4.008, 8.484], [-5.975, 12.032, 8.748], [-2.043, 12.031, 8.758], [3.971, 8.004, 9.807], [-0.008, 8.064, 9.806], [-3.996, 8.054, 9.832], [-0.091, 4.082, 10.015], [0.084, 11.945, 10.078], [-4.005, 12.036, 10.365], [-0.693, 1.933, 11.037], [-3.334, 6.103, 11.092], [-0.836, 6.204, 11.142], [0.816, 9.832, 11.288], [-3.996, 14.33, 11.603], [-3.958, 9.772, 11.627], [-2.429, 9.425, 12.848], [-0.252, 1.479, 12.8], [2.64, 6.608, 12.913], [-3.608, 6.58, 12.942], [-2.729, 14.738, 13.018], [-0.622, 6.704, 12.979], [-5.152, 9.386, 13.102], [0.733, 9.375, 13.129], [1.186, 3.992, 13.128], [-0.932, 12.081, 13.295], [-1.804, 4.048, 13.184], [-3.877, 12.027, 13.326], [2.662, 4.918, 14.257], [-5.108, 7.471, 14.128], [1.052, 7.358, 13.973], [-3.329, 4.812, 13.883], [-2.298, 7.746, 14.13], [3.797, 7.89, 14.13], [-0.937, 10.187, 14.186], [1.137, 2.176, 14.139], [-1.562, 2.165, 14.23], [-2.428, 13.1, 14.246], [-0.14, 4.969, 13.966], [-3.593, 10.25, 14.32], [-0.636, 8.297, 15.35], [-6.611, 8.498, 15.455], [0.788, 11.17, 15.327], [-3.891, 8.613, 15.535], [-5.317, 11.075, 15.456], [-0.304, 3.368, 15.511], [2.172, 8.47, 15.507], [-4.202, 14.188, 15.476], [-2.117, 5.811, 15.343], [-2.242, 11.292, 15.631], [-4.81, 5.737, 15.508], [0.821, 5.991, 15.525], [0.509, 9.535, 16.562], [2.344, 6.805, 16.886], [-3.886, 12.336, 16.491], [-2.091, 9.397, 16.549], [-0.817, 6.671, 16.747], [1.444, 4.293, 16.566], [-5.274, 9.494, 16.933], [-3.37, 6.909, 16.549], [-1.87, 4.165, 16.769], [-0.183, 1.448, 16.396], [-6.451, 6.626, 16.378], [-0.527, 11.962, 16.742], [-1.766, 2.157, 17.786], [-4.014, 15.681, 17.897], [-2.358, 13.069, 17.783], [-0.817, 10.351, 18.056], [0.657, 7.749, 17.914], [-5.325, 12.97, 18.109], [-3.629, 10.488, 17.856], [-2.157, 7.772, 18.075], [-0.195, 4.993, 17.889], [-6.962, 10.49, 17.847], [-5.127, 7.547, 17.843], [-3.57, 5.24, 17.972], [-0.692, 8.66, 19.457], [1.171, 6.078, 19.135], [-5.328, 11.039, 19.168], [-3.869, 8.736, 19.055], [-1.875, 5.754, 19.089], [-0.508, 3.334, 19.07], [-6.517, 8.703, 19.04], [-5.082, 5.872, 19.308], [-3.087, 3.372, 19.039], [2.33, 8.346, 19.047], [-3.703, 13.754, 19.293], [-2.32, 11.554, 19.255], [0.927, 9.665, 20.229], [2.706, 6.664, 20.459], [-3.99, 12.051, 20.531], [-2.334, 9.667, 20.208], [-0.507, 6.776, 20.354], [1.123, 4.144, 20.33], [-5.182, 9.339, 20.614], [-3.399, 6.758, 20.354], [-1.75, 4.205, 20.585], [-0.201, 1.378, 20.134], [-6.592, 7.04, 20.402], [-0.604, 12.108, 20.43], [-1.968, 7.852, 21.627], [-0.236, 4.86, 22.067], [-6.799, 10.406, 21.449], [-4.98, 7.252, 21.679], [-3.276, 5.001, 21.935], [-1.523, 2.178, 21.594], [-8.074, 7.927, 21.721], [-2.313, 13.026, 21.522], [-0.8, 10.23, 21.662], [1.086, 7.779, 21.383], [-5.541, 12.844, 21.896], [-3.533, 10.073, 21.848]]}, "structure_relaxed_in_r2scan": {"lattice_angstrom": [[4.013, 8.027, 0.0], [-8.027, 8.027, 0.0], [0.542, -5.871, 36.844]], "species": ["N", "N", "N", "N", "N", "N", "N", "N", "N", "N", "N", "N", "Mo", "Mo", "Mo", "Mo", "Mo", "Mo", "Mo", "Mo", "Mo", "Mo", "Mo", "Mo", "N", "N", "N", "N", "N", "N", "N", "N", "N", "N", "N", "N", "Ge", "Ge", "Ge", "Ge", "Ge", "Ge", "Ge", "Ge", "Ge", "Ge", "Ge", "Ge", "Ge", "Ge", "Ge", "Ge", "Ge", "Ge", "Ge", "Ge", "Ge", "Ge", "Ge", "Ge", "Ge", "Ge", "Ge", "Ge", "Ge", "Ge", "Ge", "Ge", "Ge", "Ge", "Ge", "Ge", "Ge", "Ge", "Ge", "Ge", "Ge", "Ge", "Ge", "Ge", "Ge", "Ge", "Ge", "Ge", "Ge", "Ge", "Ge", "Ge", "Ge", "Ge", "Ge", "Ge", "Ge", "Ge", "Ge", "Ge", "Ge", "Ge", "Ge", "Ge", "Ge", "Ge", "Ge", "Ge", "Ge", "Ge", "Ge", "Ge", "Ge", "Ge", "Ge", "Ge", "Ge", "Ge", "Ge", "Ge", "Ge", "Ge", "Ge", "Ge", "Ge", "Ge", "Ge", "Ge", "Ge", "Ge", "Ge", "Ge", "Ge", "Ge", "Ge", "Ge", "N", "N", "N", "N", "N", "N", "N", "N", "N", "N", "N", "N", "Mo", "Mo", "Mo", "Mo", "Mo", "Mo", "Mo", "Mo", "Mo", "Mo", "Mo", "Mo", "N", "N", "N", "N", "N", "N", "N", "N", "N", "N", "N", "N", "Mo", "Mo", "Mo", "Mo", "Mo", "Mo", "Mo", "Mo", "Mo", "Mo", "Mo", "Mo", "N", "N", "N", "N", "N", "N", "N", "N", "N", "N", "N", "N", "Mo", "Mo", "Mo", "Mo", "Mo", "Mo", "Mo", "Mo", "Mo", "Mo", "Mo", "Mo", "N", "N", "N", "N", "N", "N", "N", "N", "N", "N", "N", "N", "Mo", "Mo", "Mo", "Mo", "Mo", "Mo", "Mo", "Mo", "Mo", "Mo", "Mo", "Mo"], "cartesian_positions_angstrom": [[-0.385, 3.831, -14.129], [-2.264, 12.026, -14.059], [-3.647, 8.937, -14.073], [-4.125, 14.263, -13.962], [-2.064, 6.375, -13.83], [2.148, 8.977, -13.8], [-6.576, 9.207, -14.069], [-0.641, 8.917, -13.714], [-3.318, 4.077, -14.009], [0.855, 6.382, -13.965], [-4.82, 6.358, -13.998], [-5.444, 11.762, -13.84], [-6.514, 7.273, -12.964], [-2.322, 9.904, -12.747], [-0.218, 2.021, -12.801], [-0.299, 7.044, -12.401], [-4.992, 9.967, -12.638], [-3.757, 12.286, -12.562], [-1.738, 4.238, -12.553], [0.737, 9.986, -12.454], [0.869, 4.587, -12.561], [-0.848, 12.284, -12.552], [2.762, 7.32, -12.646], [-3.555, 7.038, -12.321], [4.067, 8.188, -11.7], [-2.134, 8.02, -11.729], [-4.979, 8.081, -11.763], [0.95, 7.992, -11.556], [1.332, 2.725, -11.582], [-2.324, 13.511, -11.637], [2.643, 5.47, -11.656], [-3.316, 5.384, -11.331], [-1.687, 2.548, -11.371], [-3.585, 10.688, -11.236], [-0.622, 5.414, -11.223], [-0.801, 10.623, -11.321], [-1.988, 5.69, -9.915], [-2.16, 10.261, -9.98], [-6.804, 10.205, -9.773], [-2.678, 13.973, -9.826], [2.831, 5.848, -9.809], [-1.252, 2.05, -9.602], [-2.036, 7.997, -8.765], [-6.084, 8.068, -8.7], [2.088, 7.932, -8.637], [-2.043, 12.102, -8.397], [-6.005, 12.047, -8.409], [-1.985, 3.925, -8.278], [-4.034, 8.015, -7.255], [-0.006, 8.03, -7.262], [-8.003, 8.011, -7.094], [-0.033, 12.035, -7.013], [-4.025, 11.961, -6.979], [0.046, 4.116, -6.954], [0.011, 2.007, -5.667], [-0.003, 6.131, -5.651], [-0.008, 9.983, -5.699], [-4.018, 6.064, -5.699], [-4.011, 9.938, -5.666], [-4.011, 14.038, -5.657], [-6.02, 6.02, -4.257], [-6.02, 10.033, -4.257], [2.007, 6.02, -4.257], [-2.007, 2.007, -4.257], [-2.007, 6.02, -4.257], [-2.007, 10.033, -4.257], [-6.02, 8.027, -2.838], [-6.02, 12.04, -2.838], [2.007, 8.027, -2.838], [-2.007, 4.013, -2.838], [-2.007, 8.027, -2.838], [-2.007, 12.04, -2.838], [-4.013, 4.013, -1.419], [-4.013, 8.027, -1.419], [-4.013, 12.04, -1.419], [-8.027, 8.027, -1.419], [0.0, 4.013, -1.419], [0.0, 8.027, -1.419], [-4.013, 6.02, 0.0], [-4.013, 10.033, 0.0], [-4.013, 14.047, 0.0], [0.0, 2.007, 0.0], [0.0, 6.02, 0.0], [0.0, 10.033, 0.0], [-2.007, 2.007, 1.419], [-2.007, 6.02, 1.419], [-2.007, 10.033, 1.419], [-6.02, 6.02, 1.419], [-6.02, 10.033, 1.419], [2.007, 6.02, 1.419], [-2.007, 4.013, 2.838], [-2.007, 8.027, 2.838], [-2.007, 12.04, 2.838], [-6.02, 8.027, 2.838], [-6.02, 12.04, 2.838], [2.007, 8.027, 2.838], [-8.027, 8.027, 4.257], [0.0, 4.013, 4.257], [0.0, 8.027, 4.257], [-4.013, 4.013, 4.257], [-4.013, 8.027, 4.257], [-4.013, 12.04, 4.257], [0.012, 2.019, 5.679], [0.004, 5.998, 5.665], [0.007, 10.054, 5.667], [-4.023, 6.009, 5.682], [-4.037, 10.061, 5.678], [-3.992, 14.018, 5.677], [2.017, 10.01, 7.074], [-2.004, 6.043, 7.067], [-2.018, 10.175, 7.052], [2.022, 5.896, 7.061], [-6.025, 10.096, 7.141], [-2.005, 13.976, 7.138], [1.993, 7.901, 8.383], [-1.986, 8.165, 8.354], [-6.045, 8.018, 8.421], [-2.001, 4.014, 8.465], [-5.976, 12.054, 8.708], [-2.022, 12.03, 8.725], [3.991, 7.997, 9.796], [-0.003, 8.072, 9.789], [-4.004, 8.032, 9.725], [-0.058, 4.102, 10.017], [0.098, 11.962, 10.049], [-4.007, 12.024, 10.332], [-0.652, 1.949, 11.004], [-3.325, 6.119, 10.998], [-0.83, 6.202, 11.093], [0.876, 9.872, 11.191], [-3.946, 14.333, 11.61], [-4.032, 9.704, 11.504], [-2.486, 9.416, 12.721], [-0.248, 1.516, 12.767], [2.61, 6.71, 12.884], [-3.624, 6.562, 12.805], [-2.713, 14.761, 13.017], [-0.545, 6.662, 12.911], [-5.149, 9.414, 13.037], [0.759, 9.448, 13.034], [1.194, 4.037, 13.076], [-0.862, 12.177, 13.246], [-1.787, 4.108, 13.187], [-3.922, 12.139, 13.292], [2.577, 5.008, 14.269], [-5.0, 7.505, 14.105], [1.078, 7.52, 13.854], [-3.182, 4.944, 13.948], [-2.323, 7.553, 14.081], [3.825, 7.936, 14.087], [-1.099, 10.39, 13.83], [1.157, 2.208, 14.082], [-1.546, 2.204, 14.215], [-2.381, 13.138, 14.27], [-0.028, 5.044, 14.058], [-3.588, 10.454, 14.098], [-0.721, 8.728, 15.152], [-6.554, 8.534, 15.461], [0.832, 11.169, 15.318], [-3.673, 8.676, 15.435], [-5.273, 11.155, 15.472], [-0.236, 3.403, 15.477], [2.285, 8.501, 15.549], [-4.113, 14.211, 15.514], [-1.913, 5.84, 15.426], [-2.187, 11.218, 15.534], [-4.695, 5.738, 15.506], [1.017, 6.237, 15.466], [0.589, 9.539, 16.606], [2.44, 6.852, 16.947], [-3.872, 12.369, 16.455], [-1.943, 9.48, 16.73], [-0.702, 7.176, 16.559], [1.408, 4.383, 16.521], [-5.177, 9.503, 16.892], [-3.264, 6.971, 16.506], [-1.93, 4.063, 16.766], [-0.105, 1.517, 16.309], [-6.336, 6.666, 16.299], [-0.549, 11.908, 16.693], [-1.69, 2.17, 17.85], [-3.924, 15.678, 17.935], [-2.248, 12.998, 17.744], [-0.669, 10.377, 18.17], [0.751, 7.783, 17.956], [-5.316, 12.963, 18.079], [-3.551, 10.472, 17.893], [-2.052, 7.757, 18.097], [-0.347, 5.16, 17.667], [-6.834, 10.507, 17.817], [-5.032, 7.553, 17.824], [-3.399, 5.177, 17.938], [-0.626, 8.627, 19.526], [1.091, 6.018, 19.047], [-5.225, 11.017, 19.127], [-3.826, 8.738, 19.077], [-1.661, 5.794, 19.206], [-0.447, 3.449, 18.959], [-6.425, 8.732, 19.005], [-5.015, 5.847, 19.252], [-2.958, 3.403, 19.083], [2.416, 8.346, 19.102], [-3.671, 13.732, 19.167], [-2.249, 11.553, 19.299], [1.045, 9.626, 20.301], [2.696, 6.553, 20.35], [-3.89, 12.085, 20.561], [-2.296, 9.632, 20.383], [-0.356, 6.757, 20.545], [1.212, 4.098, 20.276], [-5.136, 9.426, 20.601], [-3.383, 6.808, 20.339], [-1.653, 4.158, 20.58], [-0.101, 1.502, 20.136], [-6.557, 6.985, 20.368], [-0.539, 12.153, 20.438], [-1.861, 7.852, 21.616], [-0.028, 4.765, 21.959], [-6.864, 10.401, 21.614], [-4.904, 7.363, 21.566], [-3.221, 4.984, 22.008], [-1.417, 2.132, 21.697], [-8.183, 7.9, 21.54], [-2.2, 13.085, 21.487], [-0.651, 10.161, 21.656], [1.293, 7.796, 21.49], [-5.544, 12.838, 21.85], [-3.662, 10.34, 22.026]]}}, {"contact_face": "(100)", "contact_strains_percent": [-2.2, -2.2], "area_angstrom2": 80.5, "formula": "Ge85Mo51N55", "electron_barrier_eV": 0.85, "hole_barrier_eV": -0.2, "interface_energy_J_per_m2": 0.84, "rough_electron_barriers_at_the_semiconductors_upper_and_lower_faces_from_the_field_in_its_middle_eV": [1.04, 0.66], "k_mesh": [4, 4, 1], "largest_force_eV_per_angstrom": 0.12, "relaxation_settled": true, "thickest_mixed_layer_angstrom": 0.0, "contact_atoms": 106, "contact_atoms_over_3.6_angstrom_from_the_semiconductors": 74, "structure_from_the_learned_potential": {"lattice_angstrom": [[4.013, 8.027, 0.0], [-8.027, 4.013, 0.0], [2.498, -0.286, 38.891]], "species": ["N", "N", "N", "N", "N", "N", "N", "N", "N", "Mo", "Mo", "Mo", "Mo", "Mo", "Mo", "Mo", "Mo", "Mo", "Mo", "N", "Mo", "N", "Mo", "N", "Mo", "N", "N", "N", "Mo", "N", "Mo", "N", "N", "Mo", "Ge", "Ge", "Ge", "Ge", "Ge", "Ge", "Ge", "Ge", "Ge", "Ge", "Ge", "Ge", "Ge", "Ge", "Ge", "Ge", "Ge", "Ge", "Ge", "Ge", "Ge", "Ge", "Ge", "Ge", "Ge", "Ge", "Ge", "Ge", "Ge", "Ge", "Ge", "Ge", "Ge", "Ge", "Ge", "Ge", "Ge", "Ge", "Ge", "Ge", "Ge", "Ge", "Ge", "Ge", "Ge", "Ge", "Ge", "Ge", "Ge", "Ge", "Ge", "Ge", "Ge", "Ge", "Ge", "Ge", "Ge", "Ge", "Ge", "Ge", "Ge", "Ge", "Ge", "Ge", "Ge", "Ge", "Ge", "Ge", "Ge", "Ge", "Ge", "Ge", "Ge", "Ge", "Ge", "Ge", "Ge", "Ge", "Ge", "Ge", "Ge", "Ge", "Ge", "Ge", "Ge", "N", "Mo", "N", "N", "N", "N", "Mo", "Mo", "N", "Mo", "N", "Mo", "N", "Mo", "Mo", "N", "N", "Mo", "Mo", "Mo", "Mo", "Mo", "Mo", "Mo", "Mo", "Mo", "N", "Mo", "N", "N", "N", "N", "N", "N", "N", "N", "N", "N", "N", "N", "N", "N", "N", "N", "N", "Mo", "Mo", "Mo", "Mo", "Mo", "Mo", "Mo", "Mo", "Mo", "N", "N", "N", "N", "N", "N", "N", "N", "N", "Mo", "Mo", "Mo", "Mo", "Mo", "Mo", "Mo", "Mo", "Mo"], "cartesian_positions_angstrom": [[-2.484, 3.315, -17.445], [-5.282, 4.651, -17.68], [-4.017, 7.29, -17.831], [1.582, 4.499, -17.918], [2.772, 7.163, -17.646], [0.219, 2.063, -17.311], [-2.603, 9.962, -17.458], [-1.32, 5.942, -17.157], [0.111, 8.582, -17.291], [-1.729, 1.194, -17.334], [-2.021, 7.884, -17.228], [0.803, 6.374, -17.241], [-7.343, 4.002, -17.27], [-4.604, 9.164, -17.097], [-0.399, 4.085, -17.249], [-5.798, 6.738, -16.979], [-4.517, 2.695, -17.1], [-3.404, 5.322, -17.018], [2.93, 7.499, -15.333], [0.859, 6.692, -15.265], [1.346, 4.609, -15.173], [-1.738, 1.448, -15.277], [-0.275, 8.537, -15.232], [-4.662, 9.455, -15.123], [-3.92, 7.479, -15.076], [-2.013, 8.001, -15.051], [-7.218, 4.185, -15.167], [-0.592, 3.89, -15.169], [-2.657, 3.444, -15.228], [-5.98, 6.558, -14.983], [-5.134, 4.44, -15.084], [-4.561, 2.494, -15.02], [-3.314, 5.421, -15.01], [0.083, 2.041, -14.401], [-3.807, 3.967, -12.849], [2.98, 7.889, -12.751], [0.443, 8.114, -12.687], [1.0, 4.179, -12.613], [-4.495, 7.992, -12.574], [0.011, 1.998, -11.661], [-4.109, 10.068, -11.339], [-3.976, 5.924, -11.38], [-4.021, 2.065, -11.344], [0.08, 6.09, -11.344], [-1.956, 2.111, -10.024], [-6.044, 5.898, -10.046], [-2.035, 10.057, -9.984], [-1.973, 6.032, -9.978], [2.001, 6.043, -9.815], [-2.01, 8.043, -8.561], [-6.042, 7.944, -8.565], [2.043, 8.121, -8.528], [-1.953, 4.05, -8.529], [-6.053, 3.989, -8.514], [0.008, 8.073, -7.131], [-4.026, 7.994, -7.136], [-4.001, 4.017, -7.136], [0.024, 4.012, -7.086], [4.01, 8.032, -7.07], [-0.001, 10.053, -5.682], [-4.01, 6.01, -5.686], [-4.021, 10.009, -5.69], [0.002, 2.013, -5.661], [0.009, 6.048, -5.696], [2.007, 6.02, -4.257], [-2.007, 2.007, -4.257], [-2.007, 6.02, -4.257], [-2.007, 10.033, -4.257], [-6.02, 6.02, -4.257], [2.007, 8.027, -2.838], [-2.007, 4.013, -2.838], [-2.007, 8.027, -2.838], [-6.02, 4.013, -2.838], [-6.02, 8.027, -2.838], [-4.013, 8.027, -1.419], [0.0, 0.0, -1.419], [0.0, 4.013, -1.419], [0.0, 8.027, -1.419], [-4.013, 4.013, -1.419], [-4.013, 10.033, 0.0], [0.0, 2.007, 0.0], [0.0, 6.02, 0.0], [0.0, 10.033, 0.0], [-4.013, 6.02, 0.0], [-2.007, 6.02, 1.419], [-2.007, 10.033, 1.419], [-6.02, 6.02, 1.419], [2.007, 6.02, 1.419], [-2.007, 2.007, 1.419], [-2.007, 8.027, 2.838], [-6.02, 4.013, 2.838], [-6.02, 8.027, 2.838], [2.007, 8.027, 2.838], [-2.007, 4.013, 2.838], [0.0, 4.013, 4.257], [0.0, 8.027, 4.257], [-4.013, 4.013, 4.257], [-4.013, 8.027, 4.257], [0.0, 0.0, 4.257], [0.079, 6.011, 5.707], [-0.032, 10.025, 5.708], [-4.061, 6.035, 5.665], [-3.967, 10.013, 5.686], [-0.068, 2.023, 5.664], [-2.009, 6.02, 7.01], [-6.113, 6.067, 7.076], [-2.05, 2.076, 7.131], [2.133, 6.007, 7.185], [-2.018, 9.935, 7.19], [-5.996, 4.026, 8.409], [2.046, 8.109, 8.53], [-2.061, 4.11, 8.541], [-2.027, 7.865, 8.619], [-5.98, 7.984, 8.679], [-0.047, 4.791, 9.826], [0.126, 0.258, 9.924], [0.083, 7.356, 9.836], [-4.124, 4.472, 9.89], [-3.991, 7.055, 9.965], [-4.389, 10.357, 10.324], [-4.597, 10.472, 12.026], [-0.037, 2.925, 12.287], [-0.098, 9.758, 12.151], [2.511, 8.375, 12.337], [-2.575, 4.475, 12.348], [-0.565, 4.923, 12.382], [-2.066, 2.417, 12.406], [1.361, 5.832, 12.406], [-7.435, 4.946, 12.486], [-5.449, 5.657, 12.559], [0.451, 7.749, 12.418], [-1.497, 6.919, 12.422], [-4.44, 3.697, 12.518], [-3.698, 6.624, 12.619], [-4.058, 8.572, 12.63], [-2.649, 11.012, 12.709], [-1.944, 8.93, 12.709], [-0.18, 3.076, 14.3], [2.65, 8.583, 14.364], [-2.648, 4.205, 14.463], [1.147, 5.827, 14.375], [0.112, 9.766, 14.416], [-5.356, 5.922, 14.704], [-1.166, 7.045, 14.517], [-4.173, 8.258, 14.669], [1.811, 3.842, 14.781], [-2.922, 11.183, 14.857], [3.183, 6.395, 14.832], [-1.985, 9.098, 14.695], [-4.766, 3.746, 14.571], [-3.224, 6.29, 14.681], [-7.413, 5.199, 14.926], [0.774, 7.73, 15.114], [-0.633, 4.973, 15.064], [-1.894, 2.381, 15.223], [0.15, 2.925, 17.17], [-5.295, 5.541, 16.869], [-2.693, 4.391, 16.69], [2.65, 8.457, 17.138], [-2.443, 10.926, 16.832], [0.107, 9.725, 16.491], [1.387, 5.688, 17.335], [-3.827, 8.519, 16.747], [-1.288, 6.927, 16.725], [-4.585, 10.524, 17.044], [-1.67, 8.952, 17.14], [0.681, 7.748, 17.234], [-5.834, 7.62, 16.904], [-3.405, 6.442, 17.004], [-0.685, 4.885, 17.217], [-7.309, 4.867, 17.011], [-4.476, 3.497, 17.269], [-1.995, 2.424, 17.298], [-7.56, 5.054, 19.273], [-4.652, 3.591, 19.319], [-2.012, 2.206, 19.595], [-4.599, 10.207, 19.198], [-2.062, 9.063, 19.137], [0.488, 7.598, 19.502], [-6.052, 7.604, 19.219], [-3.554, 6.143, 19.058], [-0.621, 5.11, 19.414], [-4.01, 8.157, 18.896], [-1.556, 6.971, 18.966], [1.433, 5.724, 19.603], [-5.564, 5.416, 19.595], [-2.601, 4.289, 19.125], [-0.194, 3.096, 19.189], [-2.716, 11.11, 19.055], [0.029, 9.616, 19.228], [2.516, 8.104, 19.171]]}, "structure_relaxed_in_r2scan": {"lattice_angstrom": [[4.013, 8.027, 0.0], [-8.027, 4.013, 0.0], [2.617, -0.056, 38.755]], "species": ["N", "N", "N", "N", "N", "N", "N", "N", "N", "Mo", "Mo", "Mo", "Mo", "Mo", "Mo", "Mo", "Mo", "Mo", "Mo", "N", "Mo", "N", "Mo", "N", "Mo", "N", "N", "N", "Mo", "N", "Mo", "N", "N", "Mo", "Ge", "Ge", "Ge", "Ge", "Ge", "Ge", "Ge", "Ge", "Ge", "Ge", "Ge", "Ge", "Ge", "Ge", "Ge", "Ge", "Ge", "Ge", "Ge", "Ge", "Ge", "Ge", "Ge", "Ge", "Ge", "Ge", "Ge", "Ge", "Ge", "Ge", "Ge", "Ge", "Ge", "Ge", "Ge", "Ge", "Ge", "Ge", "Ge", "Ge", "Ge", "Ge", "Ge", "Ge", "Ge", "Ge", "Ge", "Ge", "Ge", "Ge", "Ge", "Ge", "Ge", "Ge", "Ge", "Ge", "Ge", "Ge", "Ge", "Ge", "Ge", "Ge", "Ge", "Ge", "Ge", "Ge", "Ge", "Ge", "Ge", "Ge", "Ge", "Ge", "Ge", "Ge", "Ge", "Ge", "Ge", "Ge", "Ge", "Ge", "Ge", "Ge", "Ge", "Ge", "Ge", "N", "Mo", "N", "N", "N", "N", "Mo", "Mo", "N", "Mo", "N", "Mo", "N", "Mo", "Mo", "N", "N", "Mo", "Mo", "Mo", "Mo", "Mo", "Mo", "Mo", "Mo", "Mo", "N", "Mo", "N", "N", "N", "N", "N", "N", "N", "N", "N", "N", "N", "N", "N", "N", "N", "N", "N", "Mo", "Mo", "Mo", "Mo", "Mo", "Mo", "Mo", "Mo", "Mo", "N", "N", "N", "N", "N", "N", "N", "N", "N", "Mo", "Mo", "Mo", "Mo", "Mo", "Mo", "Mo", "Mo", "Mo"], "cartesian_positions_angstrom": [[-2.506, 3.258, -17.532], [-5.338, 4.587, -17.578], [-3.982, 7.243, -17.734], [1.577, 4.541, -17.849], [2.731, 7.133, -17.616], [0.165, 2.077, -17.296], [-2.652, 9.96, -17.476], [-1.405, 5.914, -17.146], [0.109, 8.589, -17.245], [-1.725, 1.129, -17.263], [-1.99, 7.852, -17.22], [0.712, 6.388, -17.29], [-7.416, 4.001, -17.223], [-4.526, 9.114, -17.034], [-0.437, 4.112, -17.283], [-5.806, 6.735, -17.017], [-4.495, 2.668, -17.043], [-3.406, 5.084, -16.952], [2.907, 7.485, -15.279], [0.796, 6.67, -15.322], [1.27, 4.612, -15.212], [-1.751, 1.447, -15.245], [-0.336, 8.548, -15.208], [-4.679, 9.448, -15.124], [-3.98, 7.43, -15.052], [-2.063, 7.976, -15.058], [-7.267, 4.244, -15.176], [-0.594, 3.824, -15.213], [-2.678, 3.438, -15.085], [-6.042, 6.546, -15.05], [-5.154, 4.451, -15.02], [-4.616, 2.501, -14.928], [-3.282, 5.447, -15.007], [0.055, 2.008, -14.388], [-3.825, 3.991, -12.792], [2.993, 7.954, -12.687], [0.443, 8.132, -12.654], [0.969, 4.12, -12.614], [-4.516, 7.939, -12.566], [-0.002, 1.999, -11.537], [-4.1, 10.046, -11.358], [-3.957, 5.931, -11.305], [-4.047, 2.074, -11.303], [0.065, 6.074, -11.352], [-1.998, 2.106, -9.964], [-6.019, 5.892, -9.976], [-2.06, 10.048, -9.949], [-1.951, 6.019, -9.927], [2.003, 6.025, -9.834], [-2.01, 8.037, -8.534], [-6.038, 7.952, -8.544], [2.033, 8.093, -8.522], [-1.962, 4.043, -8.481], [-6.059, 3.973, -8.476], [0.004, 8.068, -7.116], [-4.021, 7.991, -7.118], [-4.009, 4.014, -7.106], [0.026, 4.008, -7.068], [3.997, 8.025, -7.057], [-0.0, 10.046, -5.673], [-4.013, 6.01, -5.676], [-4.024, 10.008, -5.683], [0.0, 2.006, -5.656], [0.01, 6.042, -5.689], [2.007, 6.02, -4.257], [-2.007, 2.007, -4.257], [-2.007, 6.02, -4.257], [-2.007, 10.033, -4.257], [-6.02, 6.02, -4.257], [2.007, 8.027, -2.838], [-2.007, 4.013, -2.838], [-2.007, 8.027, -2.838], [-6.02, 4.013, -2.838], [-6.02, 8.027, -2.838], [-4.013, 8.027, -1.419], [0.0, 0.0, -1.419], [0.0, 4.013, -1.419], [0.0, 8.027, -1.419], [-4.013, 4.013, -1.419], [-4.013, 10.033, 0.0], [0.0, 2.007, 0.0], [0.0, 6.02, 0.0], [0.0, 10.033, 0.0], [-4.013, 6.02, 0.0], [-2.007, 6.02, 1.419], [-2.007, 10.033, 1.419], [-6.02, 6.02, 1.419], [2.007, 6.02, 1.419], [-2.007, 2.007, 1.419], [-2.007, 8.027, 2.838], [-6.02, 4.013, 2.838], [-6.02, 8.027, 2.838], [2.007, 8.027, 2.838], [-2.007, 4.013, 2.838], [0.0, 4.013, 4.257], [0.0, 8.027, 4.257], [-4.013, 4.013, 4.257], [-4.013, 8.027, 4.257], [0.0, 0.0, 4.257], [0.072, 6.012, 5.703], [-0.038, 10.031, 5.69], [-4.048, 6.031, 5.66], [-3.975, 10.021, 5.665], [-0.047, 2.017, 5.652], [-2.006, 6.017, 7.007], [-6.09, 6.077, 7.059], [-2.044, 2.09, 7.084], [2.131, 5.991, 7.156], [-2.028, 9.94, 7.156], [-5.965, 4.024, 8.389], [2.002, 8.117, 8.461], [-2.02, 4.093, 8.527], [-2.059, 7.884, 8.597], [-5.955, 7.982, 8.664], [0.003, 4.772, 9.805], [0.086, 0.266, 9.814], [0.051, 7.341, 9.766], [-4.077, 4.5, 9.838], [-3.994, 7.053, 9.966], [-4.422, 10.401, 10.244], [-4.571, 10.528, 11.934], [0.16, 2.94, 12.293], [0.085, 9.844, 12.085], [2.53, 8.393, 12.391], [-2.477, 4.493, 12.349], [-0.458, 4.86, 12.349], [-1.87, 2.447, 12.399], [1.372, 5.909, 12.371], [-7.386, 4.97, 12.411], [-5.354, 5.68, 12.572], [0.448, 7.819, 12.314], [-1.534, 6.942, 12.431], [-4.389, 3.78, 12.457], [-3.647, 6.746, 12.568], [-3.991, 8.672, 12.595], [-2.556, 11.047, 12.537], [-1.78, 9.048, 12.644], [-0.029, 3.126, 14.313], [2.818, 8.61, 14.397], [-2.666, 4.213, 14.37], [1.116, 5.893, 14.335], [0.124, 9.932, 14.327], [-5.264, 6.025, 14.682], [-1.116, 7.061, 14.427], [-4.086, 8.315, 14.562], [1.935, 3.957, 14.766], [-2.907, 11.284, 14.6], [3.223, 6.451, 14.693], [-1.923, 9.142, 14.662], [-4.691, 3.845, 14.666], [-3.2, 6.381, 14.8], [-7.284, 5.226, 15.034], [0.79, 7.89, 14.902], [-0.641, 4.993, 14.96], [-1.777, 2.51, 15.118], [0.229, 3.04, 17.07], [-5.312, 5.694, 17.018], [-2.673, 4.532, 16.85], [2.661, 8.595, 16.89], [-2.434, 11.092, 16.674], [0.164, 9.889, 16.421], [1.406, 5.838, 17.148], [-3.798, 8.657, 16.694], [-1.245, 7.033, 16.718], [-4.526, 10.713, 16.846], [-1.632, 9.073, 17.003], [0.693, 7.918, 17.082], [-5.737, 7.751, 16.872], [-3.359, 6.584, 17.0], [-0.628, 4.954, 17.147], [-7.277, 4.985, 17.153], [-4.542, 3.637, 17.152], [-1.851, 2.602, 17.164], [-7.526, 5.171, 19.304], [-4.521, 3.829, 19.218], [-1.976, 2.348, 19.445], [-4.507, 10.431, 18.986], [-1.995, 9.255, 19.025], [0.567, 7.815, 19.342], [-5.974, 7.814, 19.141], [-3.425, 6.32, 19.114], [-0.571, 5.308, 19.307], [-3.926, 8.324, 18.815], [-1.508, 7.216, 18.9], [1.49, 5.923, 19.45], [-5.466, 5.619, 19.456], [-2.475, 4.4, 19.037], [-0.135, 3.275, 19.092], [-2.576, 11.266, 18.994], [0.048, 9.845, 19.078], [2.575, 8.273, 18.97]]}}], "notes_on_the_results": {"notes": ["the relaxation of cell 1 stopped before it had settled, so those values aren't a fully relaxed interface's", "at this strain the contact's ideal crystal is unstable, and distorts in the cell as it does in the bulk; the interface energy is rough, since a thin film needn't distort just as that bulk does, and each 0.03 eV an atom between them is worth about 0.3 J/m², or 52% of the interface energy", "at hole barriers under 0.02 eV the Fermi level is inside r²SCAN's own valence band, whose holes may hold the barrier up", "the search could add or remove atoms at the chemical potentials given, as if from a reservoir, and the interface energy includes what that gained; had the two crystals been their only source, with pure elements left over, the same cells would give 0.68 J/m², or less if those elements reacted in turn", "the learned potential has this contact's own cell up to 44% from r²SCAN's, so its choice of cells is less sure"]}, "run_times": ["structure search with the learned potential PET-MAD, 4 runs (177 to 228 atoms): 658 to 1,221 s each on 16 vCPUs (AMD EPYC, Intel Xeon).", "r²SCAN relaxation in our DFT code, 2 runs (191 to 228 atoms): 1,029 to 2,005 s each on 16 vCPUs (AMD EPYC).", "r²SCAN single point in our DFT code (228 atoms): 882 s on 60 vCPUs (AMD EPYC).", "r²SCAN single point in our DFT code (191 atoms): 298 s on 60 vCPUs (AMD EPYC).", "r²SCAN single points of the bulk references in our DFT code (2 atoms): 6 s on 16 vCPUs (AMD EPYC).", "relaxation of the strained bulk contact with the learned potential PET-MAD, 2 runs (2 atoms): 8 to 11 s each on 4 vCPUs (AMD EPYC).", "relaxations of a shaken bulk supercell with the learned potential PET-MAD, 2 runs (72 to 96 atoms): 93 to 95 s each on 16 vCPUs (Intel Xeon).", "r²SCAN relaxation of a bulk supercell of the contact in our DFT code, 2 runs (72 to 96 atoms): 182 to 218 s each on 16 vCPUs (AMD EPYC, Intel Xeon).", "r²SCAN single point of a bulk supercell of the contact in our DFT code, 4 runs (72 to 96 atoms): 49 to 177 s each on 16 vCPUs (AMD EPYC, Intel Xeon)."]}